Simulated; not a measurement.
{"formula": "CaAg2", "space_group": "Imma", "property": "surface energy and work function", "of": {"face": "(0 1 1)", "termination": "CaAg, with Ag at 0.98 Å beneath it as cut"}, "method": {"name": "r²SCAN on a slab", "program": "dft", "known_error": "In our r²SCAN tests, work functions were 0.2 eV too low on average and up to 0.7 (37 faces of 16 crystals), and five elements' mean surface energies within 21% of measurement; compounds' are untested."}, "notes": ["The surface stress is rough: in our test on one face of a metal, it went from 0.8 to 1.9 N/m with the mesh and the thickness.", "The cut breaks 23.5 Ca–Ag (3.22 to 3.34 Å), 3.9 Ag–Ag (2.74 Å) and 3.9 Ca–Ca (3.71 Å) bonds per nm², for the two new faces together.", "The slab is bare and stoichiometric. A learned potential (PET-OMat) chose its cut and starting positions, from which r²SCAN relaxed it. A reconstruction may have been missed, and no other thickness was tried."], "caution": "The crystal's structure or ground state is in some doubt; see the notes after the results.", "values": {"surface_energy_J_per_m2": 0.73, "work_function_eV": 3.01, "tensile_surface_stress_averaged_over_directions_N_per_m": 0.2, "outer_atoms_move_out_from_slab_middle_A": {"Ag": -0.14, "Ca": -0.09}}, "structure": {"cell": {"a": 4.688, "b": 7.262, "c": 8.118}, "sites": [["Ca", "4e", 0, 0.25, 0.0466], ["Ag", "8h", 0, 0.0519, 0.6624]], "relaxed_in": "r²SCAN", "starting_structure": "a calculated one from the Materials Project", "slab": {"atoms": 18, "thickness_A": 16.2, "surface_cell": {"a": 4.69, "b": 5.93, "gamma": 66.7}}}, "ground_state": {"method": "r²SCAN", "program": "dft", "energy_above_hull_meV_per_atom": 0, "magnetic_order": "none"}, "notes_on_the_results": {"notes": ["Another cut of this face gives 0.76 J/m².", "The remaining notes are on the crystal's structure and ground state.", "Learned potentials relaxed some other structures of this formula and put them higher, and DFT didn't calculate them, so one may still be lower."]}, "run_times": {"this_property": ["The learned potential PET-OMat, first guess at the structure, which DFT may not use (6 atoms): 11 s on 4 vCPUs (AMD EPYC).", "The learned potential PET-OMat, screening and relaxations of candidate slabs, 3 runs (at most 112 atoms): from 39 s (1 face) to 1.7 min (12 faces) on 16 vCPUs, summing to 3.1 min.", "r²SCAN relaxation in a fixed cell, 6 runs (cell with vacuum): from 19 s (18 atoms, 64 k-points, 3 steps) to 39 s (24 atoms, 49 k-points, 4 steps) on 16 vCPUs (AMD EPYC), summing to 2.8 min.", "r²SCAN single point, 9 runs: from 13 s (6 atoms, 1,536 k-points) to 66 s (24 atoms, 96 k-points, cell with vacuum) on 16 vCPUs (AMD EPYC), summing to 4.7 min.", "Together these used 2.8 vCPU-hours.", "These runs were for 6 cuts of its faces together."]}}